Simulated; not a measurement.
{"formula": "NaCrSi2O6", "space_group": "C2/c", "property": "relaxed structure and ground state", "method": {"name": "BLYP", "program": "dft", "in_general": "The crystal is relaxed with density functional theory in a plane-wave PAW code, using BLYP, a GGA functional, with spin. DFT starts from a learned potential's guess (PET-MAD or PET-OMat) where that lies near the starting structure, and from the starting structure too where the guess goes far. A few collinear magnetic orders are tried wherever a moment survives, and the relaxation keeps the starting symmetry unless such an order lowers it. All this is at 0 K, for perfectly ordered crystals, without zero-point energy, spin–orbit coupling, a Hubbard U or long-range dispersion forces."}, "structure": {"cell": {"a": 9.806, "b": 8.866, "c": 5.382, "beta": 108.13}, "sites": [["Na", "4e", 0, 0.2051, 0.25], ["Cr", "4e", 0, 0.5944, 0.25], ["Si", "8f", 0.2074, 0.0905, 0.7639], ["O", "8f", 0.1149, 0.4207, 0.1371], ["O", "8f", 0.1376, 0.2562, 0.6992], ["O", "8f", 0.1486, 0.0041, 0.9834]], "relaxed_in": "BLYP", "starting_structure": "a measured one from the Crystallography Open Database", "before_relaxation": {"space_group": "C2/c", "cell": {"a": 9.572, "b": 8.709, "c": 5.268, "beta": 107.5}, "sites": [["Na", "4e", 0, 0.2001, 0.25], ["Cr", "4e", 0, 0.5923, 0.25], ["Si", "8f", 0.2074, 0.0918, 0.7657], ["O", "8f", 0.1137, 0.4216, 0.1366], ["O", "8f", 0.1395, 0.2589, 0.6967], ["O", "8f", 0.1471, 0.0095, 0.9908]]}}, "values": {"volume_Å3_per_atom": 11.12, "density_g_per_cm3": 3.39, "formation_energy_eV_per_atom": -2.553, "band_gap_eV": 2.12, "least_direct_gap_eV": 2.12, "magnetic_order": "antiferromagnetic", "net_spin_moment_μB_per_formula_unit": 0.0, "largest_atomic_spin_moment_μB": 2.37}, "measured": ["Measured at an unlisted temperature: a = 9.572 Å, b = 8.709 Å, c = 5.268 Å and β = 107.50° (Origlieri et al., American Mineralogist 88, 1025, 2003; COD 9003044). The relaxed volume is 6.2% larger. In the measured cell, the relaxed fractional coordinates put every atom within 0.07 Å of its measured place."], "notes_on_the_results": {"notes": ["Relaxed NaCrSi₂O₆: space group C2/c, 20 atoms in the primitive cell, 11.12 Å³ per atom, 3.39 g/cm³", "Neighbours: Na has 8 O (6 at 2.39 to 2.45 and 2 at 2.94 Å) [2 more O at 3.50 Å]. Cr has 6 O (2 at 1.97, 2 at 2.04 and 2 at 2.11 Å) [CrO₆ octahedron, angles 80 to 95°]. Si has 4 O (1 at 1.61, 2 at 1.66 and 1 at 1.67 Å) [SiO₄ tetrahedron, angles 105 to 117°]. O1 has 1 Si at 1.66 Å, 2 Cr at 2.04 and 2.11 Å and 1 Na at 2.39 Å. O2 has 1 Si at 1.61 Å, 1 Cr at 1.97 Å (Si–O–Cr 148°) and 1 Na at 2.42 Å. O3 has 2 Si at 1.66 and 1.67 Å (141° apart) and 2 Na at 2.45 and 2.94 Å. The shortest Na–Si distance is 3.05 Å, Si–Si 3.13 Å, Cr–Cr 3.17 Å, Na–Cr 3.23 Å and Cr–Si 3.23 Å.", "Formation energy: −2.553 eV per atom, from bcc Na (space group Im-3m), antiferromagnetic bcc Cr (space group Im-3m), Si (space group Fd-3m) and O₂ molecules.", "Magnetism: antiferromagnetic, with no net moment. Spins are opposed in all of the Cr–Cr pairs at 3.17 Å. The spins form alternating (001) layers, 2.6 Å apart. The moments within atomic spheres, whose radii are about 0.4 of each atom's shortest bond and so grow with it, are Cr ±2.37 μB.", "This is the lowest state found from 11 collinear starts. On the structure relaxed from parallel spins, rougher runs with fewer k-points give the states these energies in meV per Cr, by the share of Cr–Cr pairs that are opposed: this order (all at 3.18 Å and all at 5.53 Å), −1.7; all at 3.18 Å and half at 5.53 Å, −1.2; half at 3.18 Å and half at 5.53 Å, −0.9; all at 3.18 Å and none at 5.53 Å, −0.9; parallel, 0. With each relaxed and with the full k-points, this state lies 2.1 meV per Cr below parallel spins. The list leaves out further states, from −0.5 up.", "Band gap (BLYP): 2.12 eV, direct, at the zone-boundary point k = (0, 0, 0.5). Here k is in the reciprocal axes of the conventional cell."]}, "run_times": {"this_calculation": ["BLYP single point, 9 runs: from 6 s (20 atoms, 30 k-points, light settings) to 20 s (40 atoms, 16 k-points, spin-polarised, light settings) on 4 vCPUs, summing to 96 s.", "BLYP single point, 8 runs (spin-polarised): from 4 s (40 atoms, 15 k-points, light settings) to 20 s (20 atoms, 175 k-points) on 16 vCPUs, summing to 66 s.", "BLYP relaxation, 2 runs (20 atoms, spin-polarised): 7 s (45 k-points, 7 steps) and 17 s (175 k-points, 5 steps) on 16 vCPUs (AMD EPYC).", "BLYP single point with band energies, 2 runs (20 atoms, 175 k-points, spin-polarised): 15 s (bands at 33 k-points) and 20 s (bands at 106 k-points) on 16 vCPUs (AMD EPYC).", "Together these used 40 vCPU-minutes."]}}